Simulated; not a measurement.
{"formula": "BaRhSn3", "space_group": "I4mm", "property": "plasma frequency and Fermi velocity", "method": {"name": "r²SCAN", "program": "The DFT code and BoltzTraP2 26.3.1", "known_error": "In our tests on 28 metals, its plasma frequencies missed the measured ones by 13% in the median and were mostly too high, most of all in the magnets Fe and FeSn, at 1.7 and 2.6 times the measured."}, "notes": ["BoltzTraP2 interpolated the bands from 380 irreducible k-points. The sums over the Fermi surface are at 300 K, without spin–orbit coupling. The plasma frequency is Drude's, unscreened. All electrons are taken to have one mean free path λ, which isn't calculated. Correlations that make electrons heavier are left out."], "values": {"plasma_frequency_eV": 3.64, "rms_fermi_velocity_1e5_m_per_s": 6.03, "resistivity_times_mean_free_path_1e-16_ohm_m2": 23.8, "lowest_plasma_frequency_eV": 3.4, "highest_plasma_frequency_eV": 4.06, "resistivity_times_mean_free_path_along_best_axis_1e-16_ohm_m2": 19.1, "resistivity_times_mean_free_path_along_worst_axis_1e-16_ohm_m2": 27.1}, "structure": {"cell": {"a": 4.882, "c": 11.161}, "sites": [["Ba", "2a", 0, 0, 0], ["Rh", "2a", 0, 0, 0.3443], ["Sn", "2a", 0, 0, 0.5766], ["Sn", "4b", 0, 0.5, 0.2502]], "relaxed_in": "r²SCAN", "starting_structure": "a calculated one, made by putting other elements into a structure from the Materials Project or the Crystallography Open Database and relaxing it with the learned potential PET-OMat"}, "ground_state": {"method": "r²SCAN", "program": "dft", "energy_above_hull_meV_per_atom": 0, "magnetic_order": "none"}, "notes_on_the_results": {"notes": ["The plasma frequency is 3.40 eV in the ab plane and 4.06 along c, with a root mean square of 3.64. On their own k-mesh, these sums have 0.37 states per eV and atom at the Fermi level.", "The resistivity times λ is 27.1 × 10⁻¹⁶ Ω m² in the ab plane and 19.1 along c, with a harmonic mean of 23.8."]}, "run_times": {"this_property": ["r²SCAN single point with band energies, 4 runs (5 atoms, 400 k-points): from 19 s (bands at 66 k-points) to 50 s (bands at 320 k-points) on 4 vCPUs (AMD EPYC), summing to 2.3 min.", "r²SCAN single point with band energies (5 atoms, 400 k-points, bands at 380 k-points): 19 s on 16 vCPUs (AMD EPYC).", "BoltzTraP2, band interpolation and Boltzmann transport, 3 runs (5 atoms, 4 bands): from 5 s (153 irreducible k-points) to 9 s (380 irreducible k-points) on 4 vCPUs (AMD EPYC), summing to 21 s.", "Together these used 16 vCPU-minutes."]}}